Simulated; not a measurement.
{"formula": "YIrO4", "space_group": "P2_1/c", "property": "orbital make-up of the electronic states", "method": {"name": "r²SCAN, with Löwdin's projections of the states", "program": "our DFT code", "known_error": "In our tests on 61 crystals, our DFT code and VASP agreed within 0.05 eV on a centre and 1 point on a share nine times in ten, but another choice of orbitals often changes a share by 10 to 60% of itself, and typically moves a centre by 0.1 eV, or by 0.3 for an early metal's d and 0.7 for a metal's p."}, "notes": ["Our DFT code projects the states on free atoms' orbitals, made orthogonal by Löwdin's method, and our own script averages over energy, so counts and shares are approximate.", "A shell's centre is the mean energy of the middle 80% of its filled states, over all its element's atoms, and its marks are the means around their 10% and 90% points. Its count includes its share of the bonds, so a formally empty shell has one too.", "What a shell has below the lowest energy that is counted, as in the 2s bands of N, O and F, is left out, so its count can be short.", "Energies are from the valence-band top, and states are counted down to −12 eV. A shell may have gaps between its marks, so its centre is a mean and needn't be a level. Weight in a distant band can pull a mark far out, and the centre too.", "The shares of the highest filled and the lowest empty state are means over any states that are degenerate with them. Those within 0.3 eV can differ, since a flatter band nearby can outweigh that state.", "The rest of the states lies in shells that aren't named, such as most elements' outer s, or in no orbital, as between the atoms. Most metals' empty p shells aren't projected on, so their neighbours' counts and shares take in part of that weight.", "The d shell of Y is wide enough to take in part of the neighbours' states, so its weight in the filled states can be too high.", "These states are calculated without spin–orbit coupling, which would split Ir 5d, and could mix or swap the make-up of the band edges.", "The remaining notes are on the crystal's structure and ground state.", "The ground state's two gaps alone don't show whether spin–orbit coupling has inverted the bands.", "The magnetic orders were compared without spin–orbit coupling, which is strong on Ir, and can change which is lowest.", "r²SCAN can choose the wrong magnetic order, or give one to a crystal that really has none."], "caution": "The crystal's structure or ground state is in some doubt; see the notes after the results.", "values": {"filled_shells": {"Y 4d": {"electrons_per_atom": 1.1, "centre_eV": -3.9, "lower_mark_eV": -6.5, "upper_mark_eV": -1.5}, "Ir 5d": {"electrons_per_atom": 6.4, "centre_eV": -4.25, "lower_mark_eV": -7.4, "upper_mark_eV": -0.3}, "O 2p": {"electrons_per_atom": 4.9, "centre_eV": -3.75, "lower_mark_eV": -6.9, "upper_mark_eV": -1.4}}, "shares_within_0.3_eV_of_the_valence_band_top_percent": {"Ir 5d": 52, "O 2p": 43, "Y 4d": 2, "the rest": 3}, "shares_within_0.3_eV_of_the_conduction_band_bottom_percent": {"Ir 5d": 57, "O 2p": 37, "Y 4d": 3, "the rest": 3}, "shares_of_the_highest_filled_state_percent": {"Ir 5d": 51, "O 2p": 45, "Y 4d": 2, "the rest": 2}, "shares_of_the_lowest_empty_state_percent": {"Ir 5d": 61, "O 2p": 33, "Y 4d": 4, "the rest": 2}}, "structure": {"cell": {"a": 7.523, "b": 5.334, "c": 7.336, "beta": 98.94}, "sites": [["Y", "4e", 0.1524, 0.2204, 0.392], ["Ir", "4e", 0.338, 0.7292, 0.1994], ["O", "4e", 0.1121, 0.5257, 0.1763], ["O", "4e", 0.1873, 0.0123, 0.1205], ["O", "4e", 0.3327, 0.6228, 0.9445], ["O", "4e", 0.4399, 0.0976, 0.8049]], "relaxed_in": "r²SCAN", "starting_structure": "a calculated one from the Alexandria database"}, "ground_state": {"method": "r²SCAN", "program": "our DFT code", "energy_above_hull_meV_per_atom": 11, "magnetic_order": "antiferromagnetic"}, "notes_on_the_results": {"notes": ["The remaining notes are on the crystal's structure and ground state.", "Without a U, the gap in r²SCAN of a compound with moments on an open d shell can be several times too narrow.", "By the formula's charges, its Ir has four 5d electrons, and in an octahedron spin–orbit coupling usually leaves such an ion with no moment (J = 0). So the real crystal may well have no moments on Ir, and no order of them. In our tests K₂OsBr₆ and Ba₂YIrO₆ kept their moments even with the coupling, though both are really non-magnetic (Warzanowski et al., doi:10.1103/PhysRevB.108.125120, 2023; and Hammerath et al., arXiv:1707.06027, 2017)."]}, "run_times": {"this_property": ["Our DFT code, r²SCAN single point with density of states (24 atoms, 96 k-points, 704-point k-mesh for the density of states, spin-polarised): 4.9 min on 16 vCPUs (AMD EPYC)."]}}